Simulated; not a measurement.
{"material": "Hf0.5Zr0.5O2 with Mg on 6.25% of the cation sites and Nb on 12.5% of the cation sites, stress-free", "wanted": "its permittivity, stiffness and piezoelectric constants", "series": ["Hf0.5Zr0.5O2 with n Mg on cation sites and 2n Nb on cation sites, in a cell of 32 formula units, stress-free: the number n changes", "Fluorite oxides with 2 Mg on cation sites and 4 Nb on cation sites, in a cell of 32 formula units, stress-free: the host changes", "Hf0.5Zr0.5O2 with 2 X on cation sites and 4 Nb on cation sites, in a cell of 32 formula units, stress-free: the element X changes"], "method": "Plane-wave PAW DFT in our DFT code, at 0 K, in a neutral periodic cell of 32 formula units, Hf13Zr13Nb4Mg2O64, with a smooth cutoff centred at 570 eV (510 in HSE06). Structures were searched with the learned potential PET-MAD, and relaxed on the forces of r²SCAN+rVV10. The cations are in one fixed quasi-random arrangement. The search for the tetragonal phase leans against forms in which Hf and Zr lose their eighth bond, so such a form can lie lower. The cell's edges are relaxed and its angles held, but for the monoclinic one. Values in r²SCAN, PBEsol, LDA and HSE06 are each relaxed again in that functional, on its own lattice. Gaps are between the last filled and the first empty level on four k-points that include Γ, after a search for lower electronic states. Optical permittivities and Born charges are by perturbation theory, on k-points that our DFT code refines. The ions' harmonic response, the stiffness and the Berry phases are by finite differences on the k-point (¼, ¼, ¼), and in HSE06 on those four points.", "definitions": "Permittivities are relative and at fixed strain, stiffnesses are at fixed field, and piezoelectric constants are the proper ones. All are those of one domain, with no part from moving walls, hopping defects or a change of phase. Axes 1, 2 and 3 are x, y and z, which lie along or near each cell's a, b and c. In the polar phase a is the long axis, and c points along the polarisation as counted from the fluorite structure. The tetragonal phase has a cell like the fluorite's, and its fourfold axis is that of its largest shift, which is usually a. d33f is along c, with the plane across it clamped. A mean is a third of the trace. The effective polar frequency is that at which one vibration with all the Born charges' strength would give the ions' part of the permittivity. The shifts are means along axis 3, for a field or a strain along it, and linearity is tested only there. Coordinations are Hoppe's effective ones.", "known_errors": ["Mean errors of r²SCAN+rVV10 against measurements at room temperature, with marks that were set beforehand: monoclinic and polar fluorites' static permittivity, 17% on 4 values (mark 25%); bulk yttria-stabilised zirconia's static permittivity, 21% on 4 values (mark 20%) and 44% on 1 change with doping, which misses; doped tetragonal and cubic films' static permittivity, 41% on 6 values (mark 25%), which misses; yttria-stabilised zirconia's optical permittivity, 9% on 1 value (mark 10%).", "For HfO2 and its alloys alone, the sizes were off by these amounts: static permittivity −31 to +145% (8 values).", "For ZrO2 and its alloys alone, the sizes were off by these amounts: static permittivity −11 to +27% (6 values); optical permittivity +9% (1 value).", "Laboratories differ by up to about half on these permittivities. Stiffnesses, piezoelectric constants, strained films and uncompensated vacancies weren't checked against measurements.", "Against denser k-meshes, in one or two doped cells, the semilocal permittivities, stiffnesses and e33 moved by 0.2% at most, and the shears' e by under 2%, but the one k-point splits tetragonal HfO2's two equal principal values by up to 6%.", "In 16 polar cells VASP, along our DFT code's patterns of shifts, differed on average by 2.9% in the ions' part of ε33, 3.7% in e33 and 0.6% in C33.", "In 3 doped hafnias, the standard deviation between two or three quasi-random arrangements was 0 to 2% in the monoclinic phase's mean static permittivity, 1 to 5% in the polar one's, 18 to 39% in the tetragonal one's and 7 to 43% in e33.", "In 5 doped zirconias, the standard deviation between two or three quasi-random arrangements was 0 to 1% in the monoclinic phase's mean static permittivity, 1 to 10% in the polar one's, 2 to 7% in the tetragonal one's and 3 to 32% in e33."], "doubts": ["Some of these results are doubtful; see the notes after them."], "phases": {"polar orthorhombic (Pca2₁)": {"mean_static_permittivity": {"r²SCAN+rVV10": 24.9, "r²SCAN": 25.9, "PBEsol": 26.2, "LDA": 24.4, "HSE06": 25.2}, "static_permittivity_11_22_33": {"r²SCAN+rVV10": [21.7, 26.6, 26.3], "r²SCAN": [22.2, 27.9, 27.6], "PBEsol": [23.1, 28.6, 27.0], "LDA": [21.6, 26.7, 24.9], "HSE06": [21.5, 27.1, 27.2]}, "mean_optical_permittivity": {"r²SCAN+rVV10": 5.02, "r²SCAN": 4.99, "PBEsol": 5.47, "LDA": 5.48, "HSE06": 4.63}, "e33_C_per_m2": {"r²SCAN+rVV10": -1.57, "r²SCAN": -1.52, "PBEsol": -1.47, "LDA": -1.61, "HSE06": -1.55}, "e31_C_per_m2": {"r²SCAN+rVV10": -2.24, "r²SCAN": -2.73, "PBEsol": -2.09, "LDA": -1.59, "HSE06": -2.95}, "e32_C_per_m2": {"r²SCAN+rVV10": -1.84, "r²SCAN": -1.91, "PBEsol": -1.74, "LDA": -1.63, "HSE06": -1.89}, "e15_C_per_m2": {"r²SCAN+rVV10": -0.29, "r²SCAN": -0.38, "PBEsol": -0.27, "LDA": -0.18, "HSE06": -0.44}, "e24_C_per_m2": {"r²SCAN+rVV10": 0.7, "r²SCAN": 0.7, "PBEsol": 0.75, "LDA": 0.76, "HSE06": 0.61}, "d33_pm_per_V": {"r²SCAN+rVV10": -2.1, "r²SCAN": -1.7, "PBEsol": -2.0, "LDA": -2.8, "HSE06": -1.8}, "d31_pm_per_V": {"r²SCAN+rVV10": -4.9, "r²SCAN": -7.5, "PBEsol": -4.7, "LDA": -2.3, "HSE06": -9.0}, "d32_pm_per_V": {"r²SCAN+rVV10": -2.5, "r²SCAN": -2.2, "PBEsol": -2.5, "LDA": -2.4, "HSE06": -1.8}, "d15_pm_per_V": {"r²SCAN+rVV10": -3.5, "r²SCAN": -5.0, "PBEsol": -3.4, "LDA": -2.0, "HSE06": -6.0}, "d24_pm_per_V": {"r²SCAN+rVV10": 8.3, "r²SCAN": 8.5, "PBEsol": 9.5, "LDA": 9.1, "HSE06": 7.1}, "d33f_pm_per_V": {"r²SCAN+rVV10": -4.19, "r²SCAN": -4.03, "PBEsol": -4.07, "LDA": -4.3, "HSE06": -4.04}, "C11_C22_C33_GPa": {"r²SCAN+rVV10": [348, 381, 376], "r²SCAN": [311, 377, 376], "PBEsol": [338, 365, 361], "LDA": [385, 385, 374], "HSE06": [293, 386, 384]}, "C23_C13_C12_GPa": {"r²SCAN+rVV10": [122, 95, 132], "r²SCAN": [120, 82, 116], "PBEsol": [120, 97, 131], "LDA": [129, 116, 154], "HSE06": [120, 73, 109]}, "C44_C55_C66_GPa": {"r²SCAN+rVV10": [85, 84, 122], "r²SCAN": [83, 76, 116], "PBEsol": [79, 79, 116], "LDA": [84, 88, 126], "HSE06": [86, 73, 114]}, "Hill_bulk_and_shear_moduli_GPa": {"r²SCAN+rVV10": [200, 106], "r²SCAN": [188, 102], "PBEsol": [195, 100], "LDA": [215, 107], "HSE06": [183, 102]}, "gap_eV": {"r²SCAN+rVV10": 3.33, "r²SCAN": 3.36, "PBEsol": 2.95, "LDA": 2.92, "HSE06": 4.57}, "lattice_constants_A": {"r²SCAN+rVV10": [5.238, 5.008, 5.045], "r²SCAN": [5.258, 5.02, 5.06], "PBEsol": [5.23, 5.005, 5.039], "LDA": [5.182, 4.966, 4.996], "HSE06": [5.251, 5.013, 5.053]}, "what_explains_them_in_r²SCAN+rVV10": {"volume_per_cation_site_A3": 33.08, "density_g_per_cm3": 7.765, "by_element": {"Nb": {"coordination": 6.4, "bond_A": 2.038, "bader_charge_e": 2.87, "mean_born_charge_e": 6.16, "shift_against_O_pm_per_MV_per_cm": 0.86, "shift_against_O_pm_per_percent_of_strain": -1.03}, "Hf": {"coordination": 6.7, "bond_A": 2.127, "bader_charge_e": 2.73, "mean_born_charge_e": 5.29, "shift_against_O_pm_per_MV_per_cm": 0.8, "shift_against_O_pm_per_percent_of_strain": -1.07}, "Zr": {"coordination": 6.6, "bond_A": 2.137, "bader_charge_e": 2.69, "mean_born_charge_e": 5.35, "shift_against_O_pm_per_MV_per_cm": 0.88, "shift_against_O_pm_per_percent_of_strain": -1.13}, "Mg": {"coordination": 6.2, "bond_A": 2.146, "bader_charge_e": 1.78, "mean_born_charge_e": 2.41, "shift_against_O_pm_per_MV_per_cm": 1.06, "shift_against_O_pm_per_percent_of_strain": -1.42}, "O": {"coordination": 3.3, "bond_A": 2.117, "bader_charge_e": -1.34, "mean_born_charge_e": -2.62}}, "largest_shear_stress_that_the_held_shape_leaves_GPa": 0.3, "anions'_mean_polar_shift_A": 0.278, "effective_polar_frequency_per_cm": 301, "ions'_part_of_the_permittivity_33": {"linear": 21.3, "between fields of ±1 MV/cm": 21.3}, "with_the_ions_clamped": {"e33_C_per_m2": 0.62, "C33_GPa": 438}, "ions'_part_of_e33_C_per_m2": {"linear": -2.19, "between strains of ±0.5%": -2.19}}}, "tetragonal (P4₂/nmc)": {"mean_static_permittivity": {"r²SCAN+rVV10": 44.4, "r²SCAN": 40.0, "PBEsol": 44.7, "LDA": 41.6, "HSE06": 32.1}, "static_permittivity's_principal_values": {"r²SCAN+rVV10": [19.1, 49.8, 64.3], "r²SCAN": [19.3, 44.6, 56.0], "PBEsol": [20.5, 49.0, 64.7], "LDA": [20.3, 48.8, 55.8], "HSE06": [19.2, 31.9, 45.2]}, "mean_optical_permittivity": {"r²SCAN+rVV10": 5.01, "r²SCAN": 4.96, "PBEsol": 5.46, "LDA": 5.5, "HSE06": 4.6}, "Hill_bulk_and_shear_moduli_GPa": {"r²SCAN+rVV10": [179, 46]}, "gap_eV": {"r²SCAN+rVV10": 3.46, "r²SCAN": 3.47, "PBEsol": 3.02, "LDA": 3.06, "HSE06": 4.71}, "lattice_constants_A": {"r²SCAN+rVV10": [5.202, 5.05, 5.047], "r²SCAN": [5.231, 5.065, 5.057], "PBEsol": [5.188, 5.047, 5.042], "LDA": [5.122, 5.006, 5.004], "HSE06": [5.23, 5.069, 5.049]}, "share_of_Hf_and_Zr_with_eight_bonds_of_those_that_vacancies_allow": {"r²SCAN+rVV10": 0.62, "r²SCAN": 0.54, "PBEsol": 0.62, "LDA": 0.65, "HSE06": 0.31}, "what_explains_them_in_r²SCAN+rVV10": {"volume_per_cation_site_A3": 33.15, "density_g_per_cm3": 7.75, "by_element": {"Nb": {"coordination": 5.5, "bond_A": 1.991, "bader_charge_e": 2.87, "mean_born_charge_e": 6.23, "shift_against_O_pm_per_MV_per_cm": 1.81}, "Hf": {"coordination": 6.5, "bond_A": 2.127, "bader_charge_e": 2.74, "mean_born_charge_e": 5.32, "shift_against_O_pm_per_MV_per_cm": 2.53}, "Zr": {"coordination": 6.5, "bond_A": 2.139, "bader_charge_e": 2.69, "mean_born_charge_e": 5.38, "shift_against_O_pm_per_MV_per_cm": 2.36}, "Mg": {"coordination": 5.4, "bond_A": 2.093, "bader_charge_e": 1.77, "mean_born_charge_e": 2.34, "shift_against_O_pm_per_MV_per_cm": 3.24}, "O": {"coordination": 3.1, "bond_A": 2.109, "bader_charge_e": -1.34, "mean_born_charge_e": -2.64}}, "largest_shear_stress_that_the_held_shape_leaves_GPa": 0.6, "anions'_mean_tetragonal_shift_along_a_b_c_A": [0.31, 0.0, 0.03], "effective_polar_frequency_per_cm": 214, "ions'_part_of_the_permittivity_33": {"linear": 59.1, "between fields of ±1 MV/cm": 58.3}}}, "monoclinic (P2₁/c)": {"mean_static_permittivity": {"r²SCAN+rVV10": 19.8, "r²SCAN": 20.2, "PBEsol": 20.8, "LDA": 19.6, "HSE06": 19.6}, "static_permittivity's_principal_values": {"r²SCAN+rVV10": [16.2, 20.6, 22.6], "r²SCAN": [16.6, 20.9, 23.1], "PBEsol": [17.0, 21.4, 23.8], "LDA": [16.0, 20.4, 22.5], "HSE06": [16.3, 20.2, 22.2]}, "mean_optical_permittivity": {"r²SCAN+rVV10": 4.85, "r²SCAN": 4.82, "PBEsol": 5.26, "LDA": 5.28, "HSE06": 4.48}, "Hill_bulk_and_shear_moduli_GPa": {"r²SCAN+rVV10": [175, 94]}, "gap_eV": {"r²SCAN+rVV10": 3.5, "r²SCAN": 3.47, "PBEsol": 3.05, "LDA": 3.08, "HSE06": 4.64}, "lattice_constants_A": {"r²SCAN+rVV10": [5.255, 5.078, 5.181], "r²SCAN": [5.292, 5.102, 5.177], "PBEsol": [5.266, 5.085, 5.166], "LDA": [5.206, 5.037, 5.136], "HSE06": [5.29, 5.105, 5.16]}, "what_explains_them_in_r²SCAN+rVV10": {"angles_deg": [90.0, 90.0, 99.2], "volume_per_cation_site_A3": 34.12, "density_g_per_cm3": 7.529, "by_element": {"Nb": {"coordination": 6.1, "bond_A": 2.028, "bader_charge_e": 2.86, "mean_born_charge_e": 6.09, "shift_against_O_pm_per_MV_per_cm": 0.6}, "Hf": {"coordination": 6.7, "bond_A": 2.124, "bader_charge_e": 2.72, "mean_born_charge_e": 5.2, "shift_against_O_pm_per_MV_per_cm": 0.53}, "Zr": {"coordination": 6.7, "bond_A": 2.134, "bader_charge_e": 2.68, "mean_born_charge_e": 5.3, "shift_against_O_pm_per_MV_per_cm": 0.57}, "Mg": {"coordination": 6.4, "bond_A": 2.154, "bader_charge_e": 1.78, "mean_born_charge_e": 2.42, "shift_against_O_pm_per_MV_per_cm": 0.76}, "O": {"coordination": 3.4, "bond_A": 2.117, "bader_charge_e": -1.33, "mean_born_charge_e": -2.59}}, "largest_shear_stress_that_the_held_shape_leaves_GPa": 0.2, "effective_polar_frequency_per_cm": 342, "ions'_part_of_the_permittivity_33": {"linear": 15.9, "between fields of ±1 MV/cm": 15.9}}}}, "changes": {"from": "Hf0.5Zr0.5O2, stress-free", "the polar phase's mean static permittivity": {"r²SCAN+rVV10": 2.0, "r²SCAN": 2.3, "PBEsol": 2.0, "LDA": 1.7, "HSE06": 2.5, "methods_agree_on_the_sign": "yes"}, "the polar phase's e33, in C/m²": {"r²SCAN+rVV10": -0.05, "r²SCAN": -0.15, "PBEsol": -0.03, "LDA": 0.0, "HSE06": -0.2, "methods_agree_on_the_sign": "too close to tell"}, "the polar phase's d33 with its plane clamped, in pm/V": {"r²SCAN+rVV10": -0.31, "r²SCAN": -0.55, "PBEsol": -0.25, "LDA": -0.14, "HSE06": -0.72, "methods_agree_on_the_sign": "yes"}, "the tetragonal phase's mean static permittivity": {"r²SCAN+rVV10": -15.8, "r²SCAN": -37.3, "PBEsol": -18.7, "LDA": -4.6, "HSE06": -30.8, "methods_agree_on_the_sign": "yes"}, "the monoclinic phase's mean static permittivity": {"r²SCAN+rVV10": 1.3, "r²SCAN": 1.4, "PBEsol": 1.4, "LDA": 1.1, "HSE06": 1.5, "methods_agree_on_the_sign": "yes"}}, "r²SCAN+rVV10_structure_of_the_polar_phase": {"cell_A": [[10.476, 0.0, 0.0], [0.0, 10.016, 0.0], [0.0, 0.0, 10.09]], "fractional_positions": {"Nb": "0.9821 0.9914 0.9978; 0.4847 0.4918 0.5049; 0.5189 0.2565 0.2507; 0.2698 0.4962 0.7555", "Hf": "0.9827 0.9930 0.5004; 0.0190 0.7588 0.2505; 0.9807 0.4932 0.5045; 0.0136 0.2632 0.7523; 0.7357 0.7587 0.4985; 0.7346 0.2630 0.5064; 0.5180 0.7590 0.2528; 0.4861 0.4920 0.9963; 0.5186 0.2596 0.7491; 0.2661 0.9919 0.2506; 0.2361 0.7593 0.0046; 0.2358 0.7624 0.5041; 0.2355 0.2548 0.9977", "Zr": "0.0089 0.7557 0.7489; 0.9819 0.4923 0.9977; 0.0145 0.2613 0.2549; 0.7598 0.9880 0.7506; 0.7648 0.9913 0.2456; 0.7242 0.7466 0.9826; 0.7678 0.4950 0.2506; 0.7363 0.2643 0.9958; 0.4856 0.9861 0.9980; 0.4867 0.9842 0.5103; 0.2664 0.9895 0.7523; 0.2665 0.4915 0.2508; 0.2334 0.2589 0.5029", "Mg": "0.7662 0.4992 0.7397; 0.5188 0.7510 0.7426", "O": "0.8649 0.8573 0.8760; 0.8825 0.8561 0.6229; 0.8671 0.8542 0.3720; 0.8955 0.8659 0.1224; 0.9332 0.5919 0.8231; 0.8184 0.5936 0.5617; 0.9397 0.5888 0.3184; 0.8187 0.5915 0.0743; 0.8757 0.3483 0.8788; 0.8823 0.3539 0.6253; 0.8650 0.3569 0.3774; 0.8846 0.3542 0.1273; 0.9376 0.0849 0.8238; 0.8158 0.0903 0.5666; 0.9330 0.0903 0.3190; 0.8170 0.0858 0.0600; 0.6160 0.9009 0.8735; 0.6330 0.8870 0.6227; 0.6168 0.8997 0.3732; 0.6336 0.8889 0.1244; 0.6729 0.6524 0.8233; 0.5610 0.6506 0.5516; 0.6859 0.6639 0.3174; 0.5617 0.6551 0.0773; 0.6088 0.3849 0.8800; 0.6259 0.4012 0.6208; 0.6079 0.3927 0.3761; 0.6342 0.3938 0.1288; 0.6858 0.1625 0.8158; 0.5691 0.1591 0.5715; 0.6838 0.1688 0.3147; 0.5664 0.1586 0.0820; 0.3571 0.8612 0.8823; 0.3802 0.8499 0.6284; 0.3689 0.8607 0.3771; 0.3824 0.8520 0.1292; 0.4242 0.5836 0.8138; 0.3158 0.5822 0.5696; 0.4360 0.5872 0.3282; 0.3155 0.5853 0.0685; 0.3597 0.3570 0.8721; 0.3844 0.3607 0.6260; 0.3714 0.3529 0.3751; 0.3924 0.3508 0.1259; 0.4325 0.0953 0.8227; 0.3196 0.0910 0.5703; 0.4382 0.1005 0.3155; 0.3146 0.0898 0.0724; 0.1079 0.8898 0.8811; 0.1318 0.8977 0.6263; 0.1183 0.8957 0.3765; 0.1354 0.8985 0.1248; 0.1870 0.6553 0.8148; 0.0698 0.6618 0.5673; 0.1903 0.6646 0.3176; 0.0696 0.6600 0.0718; 0.1236 0.4013 0.8731; 0.1362 0.3984 0.6305; 0.1174 0.3972 0.3781; 0.1371 0.3843 0.1250; 0.1811 0.1607 0.8208; 0.0653 0.1626 0.5691; 0.1846 0.1606 0.3194; 0.0613 0.1496 0.0637"}}, "notes_on_the_results": {"doubts": ["In every method the tetragonal cell has distorted with the cell's own period, and only 31 to 65% of the Hf and Zr that could have eight bonds keep them. That can halve its permittivity."]}, "run_times": ["one phase's search with PET-MAD, and its r²SCAN+rVV10 relaxations in our DFT code, 6 runs (96 atoms): 179 to 1,503 s each on 8 vCPUs (AMD EPYC, Intel Xeon).", "r²SCAN+rVV10 relaxations and responses to fields and strains, for 3 phases, in our DFT code (96 atoms): 5,289 s on 16 vCPUs (Intel Xeon 6975P-C).", "the phases relaxed again in r²SCAN, in our DFT code, with steps from PET-MAD (96 atoms): 333 s on 8 vCPUs (Intel Xeon).", "r²SCAN relaxations and responses to fields and strains, for 3 phases, in our DFT code (96 atoms): 2,514 s on 16 vCPUs (Intel Xeon 6975P-C).", "the phases relaxed again in PBEsol, in our DFT code, with steps from PET-MAD (96 atoms): 135 s on 8 vCPUs (AMD EPYC).", "PBEsol relaxations and responses to fields and strains, for 3 phases, in our DFT code (96 atoms): 1,585 s on 16 vCPUs (Intel Xeon 6975P-C).", "the phases relaxed again in LDA, in our DFT code, with steps from PET-MAD (96 atoms): 199 s on 8 vCPUs (Intel Xeon).", "LDA relaxations and responses to fields and strains, for 3 phases, in our DFT code (96 atoms): 1,594 s on 16 vCPUs (Intel Xeon 6975P-C).", "HSE06 relaxations and responses to fields and strains, for 3 phases, in our DFT code (96 atoms): 474 s on one H100."]}